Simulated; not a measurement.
{"formula": "Ba2TiOF6", "space_group": "Cc", "property": "Raman spectrum", "method": {"name": "harmonic modes at Γ, from force constants, Born charges and Raman tensors by perturbation theory in r²SCAN, with Placzek's formula for a powder's areas at 532 nm and 300 K, off resonance", "program": "The DFT code, with our own scripts for the modes, their symmetries and their areas", "known_error": "In our tests on 40 insulators, half of 110 measured Raman lines were met within 1.4%, and nine in ten within 7%; the line of largest area was the one that is measured strongest in 8 of 10 crystals (whose spectra we took from memory), and no efficiency was set against a measured one."}, "notes": ["Strongest means of largest area. Widths aren't calculated, and a narrow line may stand taller.", "Only a few kinds of bond are examined in naming a mode's motion, so it may also stretch others.", "Polar modes are given at their transverse frequencies, with only the Raman area that is scattered within about 15 cm⁻¹ of those. Their longitudinal and oblique waves scatter at other frequencies, and are left out of the lines, the total and the shares.", "Stability away from Γ wasn't calculated.", "The remaining notes are on the crystal's structure and ground state.", "In a wide-gap oxide of Ti, V, Nb, Ta, Mo or W, the gap in r²SCAN is typically 0 to 15% below the measured edge of absorption, by our tests."], "values": {"lines_allowed_by_symmetry": 57, "strongest_line_cm-1": 660, "strongest_line_percent_of_area": 28, "strongest_line_efficiency_1e-9_per_cm_per_sr": 270, "total_efficiency_1e-9_per_cm_per_sr": 970, "lines": [{"frequency_cm-1": 66, "symmetry": "A″", "area_percent_of_strongest": "<1", "kinetic_energy_and_motion": "Ba 80%"}, {"frequency_cm-1": 70, "symmetry": "A′", "area_percent_of_strongest": 4, "kinetic_energy_and_motion": "Ba 93%"}, {"frequency_cm-1": 81, "symmetry": "A′", "area_percent_of_strongest": 5, "kinetic_energy_and_motion": "F 43%, Ba 36%"}, {"frequency_cm-1": 82, "symmetry": "A″", "area_percent_of_strongest": "<1", "kinetic_energy_and_motion": "Ba 78%"}, {"frequency_cm-1": 91, "symmetry": "A″", "area_percent_of_strongest": "<1", "kinetic_energy_and_motion": "Ba 94%"}, {"frequency_cm-1": 94, "symmetry": "A′", "area_percent_of_strongest": 1, "kinetic_energy_and_motion": "Ba 76%"}, {"frequency_cm-1": 96, "symmetry": "A′", "area_percent_of_strongest": 5, "kinetic_energy_and_motion": "Ba 90%"}, {"frequency_cm-1": 100, "symmetry": "A″", "area_percent_of_strongest": "<1", "kinetic_energy_and_motion": "Ba 47%, F 36%, O 16%"}, {"frequency_cm-1": 105, "symmetry": "A″", "area_percent_of_strongest": "<1", "kinetic_energy_and_motion": "F 80%, Ba 15%"}, {"frequency_cm-1": 111, "symmetry": "A″", "area_percent_of_strongest": 4, "kinetic_energy_and_motion": "F 48%, Ba 35%"}, {"frequency_cm-1": 113, "symmetry": "A′", "area_percent_of_strongest": 4, "kinetic_energy_and_motion": "Ba 34%, F 31%, Ti 21%"}, {"frequency_cm-1": 120, "symmetry": "A″", "area_percent_of_strongest": "<1", "kinetic_energy_and_motion": "Ba 68%, F 21%"}, {"frequency_cm-1": 130, "symmetry": "A′", "area_percent_of_strongest": "<1", "kinetic_energy_and_motion": "Ba 89%"}, {"frequency_cm-1": 136, "symmetry": "A′", "area_percent_of_strongest": 2, "kinetic_energy_and_motion": "F 73%"}, {"frequency_cm-1": 138, "symmetry": "A″", "area_percent_of_strongest": 5, "kinetic_energy_and_motion": "Ba 77%, F 17%"}, {"frequency_cm-1": 139, "symmetry": "A′", "area_percent_of_strongest": 5, "kinetic_energy_and_motion": "F 79%"}, {"frequency_cm-1": 147, "symmetry": "A′", "area_percent_of_strongest": 12, "kinetic_energy_and_motion": "F 83%"}, {"frequency_cm-1": 148, "symmetry": "A″", "area_percent_of_strongest": 4, "kinetic_energy_and_motion": "F 89%"}, {"frequency_cm-1": 153, "symmetry": "A″", "area_percent_of_strongest": 3, "kinetic_energy_and_motion": "F 81%"}, {"frequency_cm-1": 163, "symmetry": "A′", "area_percent_of_strongest": 37, "kinetic_energy_and_motion": "F 70%, O 22%"}, {"frequency_cm-1": 165, "symmetry": "A″", "area_percent_of_strongest": 7, "kinetic_energy_and_motion": "F 81%"}, {"frequency_cm-1": 167, "symmetry": "A′", "area_percent_of_strongest": 12, "kinetic_energy_and_motion": "F 87%"}, {"frequency_cm-1": 187, "symmetry": "A″", "area_percent_of_strongest": "<1", "kinetic_energy_and_motion": "F 79%"}, {"frequency_cm-1": 187, "symmetry": "A′", "area_percent_of_strongest": 1, "kinetic_energy_and_motion": "F 88%"}, {"frequency_cm-1": 201, "symmetry": "A′", "area_percent_of_strongest": 1, "kinetic_energy_and_motion": "F 89%"}, {"frequency_cm-1": 201, "symmetry": "A″", "area_percent_of_strongest": "<1", "kinetic_energy_and_motion": "F 89%"}, {"frequency_cm-1": 205, "symmetry": "A″", "area_percent_of_strongest": 2, "kinetic_energy_and_motion": "F 88%"}, {"frequency_cm-1": 208, "symmetry": "A′", "area_percent_of_strongest": 1, "kinetic_energy_and_motion": "F 95%"}, {"frequency_cm-1": 214, "symmetry": "A′", "area_percent_of_strongest": 5, "kinetic_energy_and_motion": "F 90%"}, {"frequency_cm-1": 214, "symmetry": "A″", "area_percent_of_strongest": 2, "kinetic_energy_and_motion": "F 95%"}, {"frequency_cm-1": 221, "symmetry": "A″", "area_percent_of_strongest": 3, "kinetic_energy_and_motion": "F 91%"}, {"frequency_cm-1": 228, "symmetry": "A′", "area_percent_of_strongest": 4, "kinetic_energy_and_motion": "F 91%"}, {"frequency_cm-1": 229, "symmetry": "A″", "area_percent_of_strongest": "<1", "kinetic_energy_and_motion": "F 94%"}, {"frequency_cm-1": 231, "symmetry": "A′", "area_percent_of_strongest": 9, "kinetic_energy_and_motion": "F 89%"}, {"frequency_cm-1": 245, "symmetry": "A′", "area_percent_of_strongest": 10, "kinetic_energy_and_motion": "F 78%, Ti 20%"}, {"frequency_cm-1": 251, "symmetry": "A″", "area_percent_of_strongest": 6, "kinetic_energy_and_motion": "F 89%"}, {"frequency_cm-1": 272, "symmetry": "A″", "area_percent_of_strongest": 9, "kinetic_energy_and_motion": "F 78%, Ti 20%"}, {"frequency_cm-1": 279, "symmetry": "A′", "area_percent_of_strongest": 23, "kinetic_energy_and_motion": "F 72%, Ti 26%"}, {"frequency_cm-1": 289, "symmetry": "A′", "area_percent_of_strongest": 13, "kinetic_energy_and_motion": "F 90%"}, {"frequency_cm-1": 298, "symmetry": "A″", "area_percent_of_strongest": 4, "kinetic_energy_and_motion": "F 89%"}, {"frequency_cm-1": 323, "symmetry": "A′", "area_percent_of_strongest": 4, "kinetic_energy_and_motion": "F 88%"}, {"frequency_cm-1": 324, "symmetry": "A″", "area_percent_of_strongest": 1, "kinetic_energy_and_motion": "F 53%, O 28%, Ti 18%"}, {"frequency_cm-1": 337, "symmetry": "A″", "area_percent_of_strongest": 1, "kinetic_energy_and_motion": "F 88%"}, {"frequency_cm-1": 344, "symmetry": "A′", "area_percent_of_strongest": 1, "kinetic_energy_and_motion": "F 44%, O 42%"}, {"frequency_cm-1": 372, "symmetry": "A″", "area_percent_of_strongest": "<1", "kinetic_energy_and_motion": "F 52%, O 44%"}, {"frequency_cm-1": 383, "symmetry": "A′", "area_percent_of_strongest": 21, "kinetic_energy_and_motion": "O 67%, F 30%"}, {"frequency_cm-1": 394, "symmetry": "A″", "area_percent_of_strongest": 3, "kinetic_energy_and_motion": "F 50%, O 38%"}, {"frequency_cm-1": 401, "symmetry": "A′", "area_percent_of_strongest": "<1", "kinetic_energy_and_motion": "F 93%"}, {"frequency_cm-1": 433, "symmetry": "A″", "area_percent_of_strongest": "<1", "kinetic_energy_and_motion": "F 92%"}, {"frequency_cm-1": 483, "symmetry": "A′", "area_percent_of_strongest": 2, "kinetic_energy_and_motion": "F 64%, Ti 35%"}, {"frequency_cm-1": 505, "symmetry": "A″", "area_percent_of_strongest": 1, "kinetic_energy_and_motion": "F 56%, Ti 43%"}, {"frequency_cm-1": 510, "symmetry": "A″", "area_percent_of_strongest": "<1", "kinetic_energy_and_motion": "F 56%, Ti 40%"}, {"frequency_cm-1": 514, "symmetry": "A′", "area_percent_of_strongest": 2, "kinetic_energy_and_motion": "F 59%, Ti 40%"}, {"frequency_cm-1": 539, "symmetry": "A′", "area_percent_of_strongest": 4, "kinetic_energy_and_motion": "F 88%"}, {"frequency_cm-1": 546, "symmetry": "A″", "area_percent_of_strongest": 4, "kinetic_energy_and_motion": "F 53%, Ti 39%"}, {"frequency_cm-1": 660, "symmetry": "A′", "area_percent_of_strongest": 100, "kinetic_energy_and_motion": "O 84%; stretches Ti–O"}, {"frequency_cm-1": 910, "symmetry": "A″", "area_percent_of_strongest": "<1", "kinetic_energy_and_motion": "O 82%, Ti 16%; stretches Ti–O"}], "optical_modes_by_where_symmetry_allows_them": {"Raman and infrared": "28A′ + 29A″"}, "mean_electronic_permittivity": 2.74}, "structure": {"cell": {"a": 11.411, "b": 9.306, "c": 7.224, "beta": 126.73}, "sites": [["Ba", "4a", 0, 0.1203, 0], ["Ba", "4a", 0.2027, 0.3265, 0.655], ["Ti", "4a", 0.3767, 0.0063, 0.569], ["O", "4a", 0.3723, 0.0632, 0.7934], ["F", "4a", 0.0018, 0.1456, 0.3719], ["F", "4a", 0.0584, 0.4053, 0.1771], ["F", "4a", 0.1872, 0.0863, 0.8903], ["F", "4a", 0.2814, 0.1823, 0.3906], ["F", "4a", 0.3165, 0.4585, 0.0477], ["F", "4a", 0.4769, 0.1687, 0.209]], "relaxed_in": "r²SCAN", "starting_structure": "a measured one from the Crystallography Open Database"}, "ground_state": {"method": "r²SCAN", "program": "dft", "energy_above_hull_meV_per_atom": 7, "magnetic_order": "none"}, "notes_on_the_results": {"notes": ["In the vibration at 660 cm⁻¹, with the largest move of an atom taken as 0.1 Å, the first-order changes of length include −0.10 to +0.12 Å for Ti–O (1.73 to 2.07 Å long, and changing most at 1.73) and −0.04 to −0.02 Å for Ba–O (2.90 to 3.21 Å long, and changing most at 2.90)."]}, "run_times": {"this_property": ["r²SCAN DFPT Γ-point phonons, permittivity and Born charges with their ground state (20 atoms, 32 k-points, further k-points of its own for the field's response): 53 s on 16 vCPUs (AMD EPYC).", "r²SCAN DFPT Raman tensors and χ⁽²⁾ with their ground state (20 atoms, 3×3×3 k-mesh, further k-points of its own for the field's response): 83 s on 16 vCPUs (AMD EPYC).", "Together these used 36 vCPU-minutes."]}}